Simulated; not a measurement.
{"formula": "Na4Ga3Ge3O12Cl", "space_group": "P-43n", "property": "Raman spectrum", "method": {"name": "harmonic modes at Γ, from force constants, Born charges and Raman tensors by perturbation theory in r²SCAN, with Placzek's formula for a powder's areas at 532 nm and 300 K, off resonance", "program": "The DFT code, with our own scripts for the modes, their symmetries and their areas", "known_error": "In our tests on 40 insulators, half of 110 measured Raman lines were met within 1.4%, and nine in ten within 7%; the line of largest area was the one that is measured strongest in 8 of 10 crystals (whose spectra we took from memory), and no efficiency was set against a measured one."}, "notes": ["Strongest means of largest area. Widths aren't calculated, and a narrow line may stand taller.", "Only a few kinds of bond are examined in naming a mode's motion, so it may also stretch others.", "Polar modes are given at their transverse frequencies, with only the Raman area that is scattered within about 15 cm⁻¹ of those. Their longitudinal and oblique waves scatter at other frequencies, and are left out of the lines, the total and the shares.", "The remaining notes are on the crystal's structure and ground state.", "The gap in r²SCAN is typically 20 to 30% too narrow, by our tests."], "values": {"lines_allowed_by_symmetry": 32, "strongest_line_cm-1": 477, "strongest_line_percent_of_area": 58, "strongest_line_efficiency_1e-9_per_cm_per_sr": 80, "total_efficiency_1e-9_per_cm_per_sr": 140, "lines": [{"frequency_cm-1": 78, "symmetry": "T2", "area_percent_of_strongest": "<1", "kinetic_energy_and_motion": "Ga 35%, O 35%, Ge 24%"}, {"frequency_cm-1": 98, "symmetry": "T2", "area_percent_of_strongest": "<1", "kinetic_energy_and_motion": "Cl 34%, O 34%, Na 20%"}, {"frequency_cm-1": 106, "symmetry": "T2", "area_percent_of_strongest": "<1", "kinetic_energy_and_motion": "O 34%, Cl 28%, Na 18%"}, {"frequency_cm-1": 110, "symmetry": "E", "area_percent_of_strongest": "<1", "kinetic_energy_and_motion": "O 33%, Ga 29%, Ge 21%"}, {"frequency_cm-1": 120, "symmetry": "T2", "area_percent_of_strongest": "<1", "kinetic_energy_and_motion": "Ge 32%, Ga 30%, Na 19%"}, {"frequency_cm-1": 178, "symmetry": "E", "area_percent_of_strongest": "<1", "kinetic_energy_and_motion": "Na 86%"}, {"frequency_cm-1": 181, "symmetry": "T2", "area_percent_of_strongest": 2, "kinetic_energy_and_motion": "Na 56%, O 24%"}, {"frequency_cm-1": 188, "symmetry": "T2", "area_percent_of_strongest": 2, "kinetic_energy_and_motion": "Na 52%, Ga 19%, O 18%"}, {"frequency_cm-1": 190, "symmetry": "A1", "area_percent_of_strongest": 17, "kinetic_energy_and_motion": "Na 70%, O 30%"}, {"frequency_cm-1": 210, "symmetry": "T2", "area_percent_of_strongest": 3, "kinetic_energy_and_motion": "Na 56%, Cl 21%, O 19%"}, {"frequency_cm-1": 213, "symmetry": "E", "area_percent_of_strongest": "<1", "kinetic_energy_and_motion": "Na 52%, O 28%, Ge 19%"}, {"frequency_cm-1": 219, "symmetry": "E", "area_percent_of_strongest": "<1", "kinetic_energy_and_motion": "O 40%, Na 38%, Ga 17%"}, {"frequency_cm-1": 227, "symmetry": "T2", "area_percent_of_strongest": 6, "kinetic_energy_and_motion": "O 51%, Na 22%, Ga 21%"}, {"frequency_cm-1": 248, "symmetry": "T2", "area_percent_of_strongest": 5, "kinetic_energy_and_motion": "O 69%, Ga 21%"}, {"frequency_cm-1": 250, "symmetry": "A1", "area_percent_of_strongest": "<1", "kinetic_energy_and_motion": "O 72%, Na 28%"}, {"frequency_cm-1": 282, "symmetry": "E", "area_percent_of_strongest": "<1", "kinetic_energy_and_motion": "O 70%, Ga 24%"}, {"frequency_cm-1": 283, "symmetry": "T2", "area_percent_of_strongest": "<1", "kinetic_energy_and_motion": "O 33%, Ga 31%, Ge 28%"}, {"frequency_cm-1": 296, "symmetry": "T2", "area_percent_of_strongest": 3, "kinetic_energy_and_motion": "O 38%, Ge 30%, Ga 18%"}, {"frequency_cm-1": 303, "symmetry": "T2", "area_percent_of_strongest": "<1", "kinetic_energy_and_motion": "Ge 45%, O 22%, Ga 22%"}, {"frequency_cm-1": 357, "symmetry": "E", "area_percent_of_strongest": "<1", "kinetic_energy_and_motion": "O 57%, Ge 27%"}, {"frequency_cm-1": 477, "symmetry": "A1", "area_percent_of_strongest": 100, "kinetic_energy_and_motion": "O 98%"}, {"frequency_cm-1": 478, "symmetry": "E", "area_percent_of_strongest": "<1", "kinetic_energy_and_motion": "O 93%"}, {"frequency_cm-1": 516, "symmetry": "E", "area_percent_of_strongest": 2, "kinetic_energy_and_motion": "O 89%"}, {"frequency_cm-1": 522, "symmetry": "T2", "area_percent_of_strongest": "<1", "kinetic_energy_and_motion": "O 76%, Ga 15%"}, {"frequency_cm-1": 538, "symmetry": "T2", "area_percent_of_strongest": 1, "kinetic_energy_and_motion": "O 68%, Ge 17%"}, {"frequency_cm-1": 560, "symmetry": "T2", "area_percent_of_strongest": 2, "kinetic_energy_and_motion": "O 73%"}, {"frequency_cm-1": 775, "symmetry": "T2", "area_percent_of_strongest": "<1", "kinetic_energy_and_motion": "O 88%; stretches Ge–O"}, {"frequency_cm-1": 779, "symmetry": "T2", "area_percent_of_strongest": 4, "kinetic_energy_and_motion": "O 88%; stretches Ge–O and Ga–O"}, {"frequency_cm-1": 793, "symmetry": "T2", "area_percent_of_strongest": 4, "kinetic_energy_and_motion": "O 88%; stretches Ge–O and Ga–O"}, {"frequency_cm-1": 851, "symmetry": "E", "area_percent_of_strongest": "<1", "kinetic_energy_and_motion": "O 91%; stretches Ge–O and Ga–O"}, {"frequency_cm-1": 859, "symmetry": "A1", "area_percent_of_strongest": 14, "kinetic_energy_and_motion": "O 100%; stretches Ge–O and Ga–O"}, {"frequency_cm-1": 864, "symmetry": "E", "area_percent_of_strongest": 1, "kinetic_energy_and_motion": "O 93%; stretches Ge–O and Ga–O"}], "optical_modes_by_where_symmetry_allows_them": {"Raman": "4A1 + 10E", "Raman and infrared": "18T2", "neither Raman nor infrared": "6A2 + 17T1"}, "mean_electronic_permittivity": 2.5}, "structure": {"cell": {"a": 9.115}, "sites": [["Na", "8e", 0.1694, 0.1694, 0.1694], ["Ga", "6c", 0.25, 0.5, 0], ["Ge", "6d", 0.25, 0, 0.5], ["O", "24i", 0.0826, 0.3618, 0.6454], ["Cl", "2a", 0, 0, 0]], "relaxed_in": "r²SCAN", "starting_structure": "a calculated one from the Materials Cloud three-dimensional crystals database, as copied in the data set Massive Atomic Diversity"}, "ground_state": {"method": "r²SCAN", "program": "dft", "energy_above_hull_meV_per_atom": 0, "magnetic_order": "none"}, "notes_on_the_results": {"notes": ["In the vibration at 477 cm⁻¹, with the largest move of an atom taken as 0.1 Å, the first-order changes of length include +0.03 Å for Ge–O (1.75 Å long), +0.05 Å for Ga–O (1.83 Å long), −0.10 Å for Na–O (2.29 Å long) and +0.02 Å for Na–Cl (2.67 Å long).", "A separate calculation of its harmonic spectrum, by frozen waves, found no imaginary mode at its own wavevectors."]}, "run_times": {"this_property": ["r²SCAN DFPT Γ-point phonons, permittivity and Born charges with their ground state (46 atoms, 3×3×3 k-mesh, further k-points of its own for the field's response): 3.5 min on 16 vCPUs (Intel Xeon).", "r²SCAN DFPT Raman tensors and χ⁽²⁾ with their ground state (46 atoms, 2×2×2 k-mesh, 3×3×3 k-mesh for the density and further k-points of its own for the field's response): 1.7 min on 16 vCPUs (AMD EPYC).", "Together these used 83 vCPU-minutes."]}}